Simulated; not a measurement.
{"material": "amorphous SiO₂/largely crystalline HfO₂ with an oxide layer of 75% Mo and 25% Ta", "family": "dipole layers between amorphous silica and largely crystalline hafnia", "design": {"dopant": "Ta", "codopant": "Mo", "share": 75}, "added_cations_1e14_per_cm2": {"Mo": 5.44, "Ta": 1.81}, "method": "Learned potentials made this structure. NEP89 quenched the two films, and PET-MAD relaxed them, and then, with every mass set to 25 u, melted the middle of the stack at 5000 K, held it at 3200 K for 4.5 ps, cooled it to 1400 K in 9 ps and then to 100 K, and relaxed it. r²SCAN at 500 eV (PAW, Γ point, dipole correction) then relaxed it for up to 12 steps, towards 0.12 eV/Å. Atoms tagged 0 stayed where the potentials put them, and those tagged 2 moved as one body. The undoped stacks' and crystalline oxides' values were calculated beforehand in the DFT code, with the same PAW files. A threshold shift is the vacuum step of a blank, which is the same stack with a layer of HfO₂, less this stack's.", "check_against_measurements": "This method missed its check: for six elements, differences between mean shifts were 0.32 V off, where 0.25 was allowed and predicting no change gives 0.44. That supports a large change's direction, and not its size. The other quantities are unchecked. No measured shift was compared for Mo.", "limits": "There is no silicon channel, gate metal or fixed charge, and the layer was put at the interface by hand. The potentials have no explicit long-range electrostatics. PET-MAD's energies favour large dipoles more than r²SCAN's do, so it probably exaggerates differences between layers. The slab's free faces can set its gap. The melt's height is fixed by an assumed volume for each oxide, which the added thickness mostly repeats.", "note": "This is one small glass. Its step scatters from glass to glass by 0.6 to 1.2 V, depending on the layer, so only the mean of many is a prediction. A state's shares are as the DFT code divides it among the atoms, and another division would give other shares.", "zero_of_the_shifts": "The blank only adds HfO₂ to HfO₂, which should shift nothing, yet its vacuum step lies 0.26 ± 0.05 V from that of the stack with no layer, for an unknown cause. So the zero of these shifts is unsure by about that much, and those from the blank were mostly more negative than the measured ones.", "threshold_shift_of_all_cells_V": {"mean": -0.42, "standard_error": 0.08, "cells": 127, "mean_from_the_stack_with_no_layer": -0.156}, "r2SCAN": {"vacuum_step_hafnia_less_silica_eV": -1.103, "slab_gap_eV": 2.349, "highest_filled_state_shares": {"Si": 0.0, "O": 0.95, "Hf": 0.05, "Mo": 0.0, "Ta": 0.0}, "lowest_empty_state_shares": {"Si": 0.01, "O": 0.38, "Hf": 0.02, "Mo": 0.58, "Ta": 0.0}, "threshold_shift_V": -0.406, "largest_force_left_eV_per_angstrom": 0.08, "dopants": {"Mo": {"effective_coordination_number": 4.12, "oxygen_bond_angstrom": 1.803, "share_of_its_oxygens_on_Si": 0.11, "share_of_its_oxygens_on_Hf": 0.63}, "Ta": {"effective_coordination_number": 5.79, "oxygen_bond_angstrom": 1.996, "share_of_its_oxygens_on_Si": 0.15, "share_of_its_oxygens_on_Hf": 0.54}}, "Si_O_Si_bridges": 45, "oxygens_on_one_Si": 6, "O_O_bonds": 0}, "structure_from_the_learned_potentials": {"cell_angstrom": [10.5, 10.5, 31.0], "elements": "Si O O O O O O Si O Si O O Si O Si Si O O O O O O O Si O Si Si Si O Si O O Si O Si O O O Si Si O O O O O O Si Si O O O O O O Si Si O O O O O Si Si O O O O Si O Si O Si O Hf Hf O Hf Hf Hf O O Hf Hf O O Hf Hf O Hf O O O O O O O Hf O Hf Hf O O O Hf O O O O O O Hf O O Hf O O O Hf O O O Hf O O O Hf O Hf O O O O O O O Hf Hf O Hf Hf O O O O O O O Mo O O Ta O O O O Mo O O O Mo Mo O O Mo O O Ta O O O O Mo O O O", "tags": "0001010101010001011001101010100111000001011010011110001100101100101111101222212122212212112121222111122122112211111112222221122111212121122121111111111111111111111111111111111", "positions_angstrom": [[4.192, 7.309, 6.471], [10.113, 2.678, 7.147], [5.676, 0.878, 5.349], [3.248, 5.289, 12.547], [7.445, 2.252, 6.855], [5.086, 9.95, 15.035], [2.158, 2.069, 6.626], [5.802, 8.196, 11.856], [2.629, 6.923, 6.244], [2.423, 4.377, 13.62], [1.363, 6.406, 8.572], [2.446, 7.163, 10.835], [7.486, 5.762, 8.806], [6.693, 7.176, 8.692], [5.198, 10.013, 6.168], [8.576, 0.302, 9.972], [8.448, 8.192, 6.605], [7.668, 5.135, 10.267], [8.951, 8.986, 12.386], [10.499, 6.681, 6.204], [5.989, 3.708, 5.481], [3.649, 2.726, 10.663], [0.07, 8.011, 10.441], [3.377, 1.341, 7.421], [0.986, 9.755, 12.345], [1.363, 6.176, 6.944], [0.432, 0.738, 11.911], [5.959, 2.256, 6.232], [4.496, 7.515, 12.519], [1.162, 3.162, 7.307], [6.44, 9.789, 7.19], [8.922, 5.382, 12.577], [1.059, 6.756, 10.103], [10.018, 0.257, 10.662], [8.837, 1.728, 7.452], [5.156, 6.067, 6.112], [8.263, 9.516, 9.008], [6.666, 4.734, 7.852], [5.213, 7.354, 9.309], [0.006, 5.659, 12.463], [4.788, 8.552, 5.565], [5.468, 2.476, 12.438], [4.697, 6.119, 10.279], [4.737, 2.256, 7.332], [7.577, 0.438, 11.238], [1.644, 3.34, 8.863], [6.424, 5.077, 6.258], [7.772, 10.079, 12.62], [6.323, 9.381, 12.78], [4.281, 7.295, 18.311], [0.839, 4.641, 13.391], [8.926, 6.031, 8.122], [8.643, 1.626, 9.06], [3.774, 10.405, 6.838], [3.902, 2.167, 12.159], [7.544, 5.642, 11.792], [4.245, 7.67, 8.069], [7.83, 5.786, 5.757], [5.364, 8.615, 10.341], [1.404, 4.589, 6.621], [0.298, 7.204, 12.9], [10.46, 8.527, 12.006], [8.938, 6.659, 6.612], [8.978, 0.225, 6.84], [3.687, 0.58, 12.564], [2.813, 1.052, 8.919], [0.454, 5.467, 10.901], [2.306, 2.247, 9.883], [1.408, 1.77, 11.136], [3.696, 6.469, 11.566], [0.323, 0.839, 16.028], [8.029, 9.513, 7.397], [2.256, 9.197, 20.1], [9.554, 1.542, 25.224], [4.306, 9.375, 24.123], [0.808, 7.936, 25.647], [6.055, 1.54, 25.225], [0.662, 3.154, 20.178], [9.554, 6.791, 25.223], [5.276, 2.1, 17.513], [2.556, 8.259, 23.831], [7.804, 9.378, 24.126], [2.556, 6.788, 25.22], [7.732, 6.92, 21.858], [0.802, 5.496, 25.59], [0.805, 4.125, 24.121], [5.92, 0.527, 21.533], [7.8, 5.498, 25.596], [2.705, 0.361, 21.45], [0.668, 7.094, 22.071], [7.806, 2.69, 25.65], [4.267, 1.778, 21.536], [6.056, 3.011, 23.835], [10.321, 1.438, 13.246], [7.806, 7.94, 25.651], [4.304, 7.937, 25.649], [7.804, 4.128, 24.124], [9.599, 7.127, 20.055], [7.851, 8.33, 20.439], [5.909, 5.746, 21.5], [3.731, 0.659, 19.508], [2.555, 3.008, 23.829], [4.303, 2.687, 25.649], [4.35, 9.286, 18.987], [7.8, 0.249, 25.599], [9.543, 0.289, 23.639], [4.298, 9.719, 22.024], [6.437, 6.121, 17.016], [0.808, 2.687, 25.648], [2.551, 0.284, 23.638], [2.727, 5.447, 21.454], [5.877, 4.393, 19.883], [4.357, 4.437, 22.082], [4.385, 2.676, 19.406], [4.223, 6.737, 21.118], [6.094, 9.46, 20.119], [9.685, 9.475, 20.118], [0.806, 9.375, 24.122], [9.554, 8.263, 23.835], [6.05, 0.288, 23.639], [0.802, 0.246, 25.592], [4.305, 4.126, 24.122], [2.552, 5.534, 23.637], [7.878, 9.648, 21.977], [2.78, 2.426, 17.653], [6.055, 6.788, 25.223], [6.049, 5.537, 23.637], [4.047, 3.223, 16.18], [9.369, 1.938, 20.054], [0.742, 4.458, 21.856], [4.306, 0.246, 25.594], [6.265, 1.876, 19.909], [6.056, 8.261, 23.835], [0.981, 1.602, 21.471], [9.543, 5.538, 23.638], [6.142, 0.71, 16.398], [9.623, 0.481, 21.517], [9.555, 3.012, 23.835], [2.555, 1.539, 25.222], [9.448, 5.73, 21.555], [4.305, 5.495, 25.593], [7.72, 4.329, 21.895], [4.376, 4.462, 17.865], [9.208, 5.728, 17.279], [1.708, 6.759, 19.878], [7.944, 3.343, 18.28], [2.566, 9.915, 17.435], [0.768, 8.107, 20.586], [5.544, 9.793, 17.578], [9.606, 3.28, 15.813], [7.772, 3.01, 20.37], [6.433, 4.828, 12.634], [2.806, 4.455, 15.17], [8.095, 1.042, 16.364], [5.594, 4.429, 15.154], [6.245, 3.436, 13.85], [6.584, 6.787, 19.658], [8.06, 0.352, 13.986], [2.66, 3.798, 20.131], [3.566, 0.013, 14.365], [1.721, 0.923, 17.299], [0.928, 1.131, 18.815], [5.321, 2.034, 14.93], [5.452, 5.941, 18.348], [7.769, 1.67, 21.818], [0.497, 3.724, 18.176], [9.324, 1.526, 14.991], [2.906, 2.886, 13.201], [7.865, 2.917, 14.12], [7.046, 7.158, 11.756], [2.925, 1.317, 15.48], [9.39, 4.065, 17.469], [0.807, 9.627, 22.013], [2.531, 9.209, 14.479], [9.392, 4.378, 20.068]]}, "structure_after_r2SCAN": {"cell_angstrom": [10.5, 10.5, 31.0], "elements": "Si O O O O O O Si O Si O O Si O Si Si O O O O O O O Si O Si Si Si O Si O O Si O Si O O O Si Si O O O O O O Si Si O O O O O O Si Si O O O O O Si Si O O O O Si O Si O Si O Hf Hf O Hf Hf Hf O O Hf Hf O O Hf Hf O Hf O O O O O O O Hf O Hf Hf O O O Hf O O O O O O Hf O O Hf O O O Hf O O O Hf O O O Hf O Hf O O O O O O O Hf Hf O Hf Hf O O O O O O O Mo O O Ta O O O O Mo O O O Mo Mo O O Mo O O Ta O O O O Mo O O O", "tags": "0001010101010001011001101010100111000001011010011110001100101100101111101222212122212212112121222111122122112211111112222221122111212121122121111111111111111111111111111111111", "positions_angstrom": [[4.192, 7.309, 6.471], [10.113, 2.678, 7.147], [5.676, 0.878, 5.349], [3.327, 5.338, 12.553], [7.445, 2.252, 6.855], [5.234, 9.869, 14.937], [2.158, 2.069, 6.626], [5.926, 8.21, 11.813], [2.629, 6.923, 6.244], [2.572, 4.37, 13.624], [1.363, 6.406, 8.572], [2.55, 7.228, 10.818], [7.486, 5.762, 8.806], [6.693, 7.176, 8.692], [5.198, 10.013, 6.168], [8.654, 0.293, 9.964], [8.448, 8.192, 6.605], [7.707, 5.124, 10.262], [9.12, 9.025, 12.498], [10.499, 6.681, 6.204], [5.989, 3.708, 5.481], [3.712, 2.771, 10.58], [0.102, 7.938, 10.486], [3.377, 1.341, 7.421], [1.134, 9.737, 12.237], [1.363, 6.176, 6.944], [0.512, 0.691, 11.824], [5.959, 2.256, 6.232], [4.644, 7.513, 12.51], [1.162, 3.162, 7.307], [6.44, 9.789, 7.19], [9.085, 5.438, 12.518], [1.16, 6.75, 10.121], [10.147, 0.208, 10.535], [8.837, 1.728, 7.452], [5.156, 6.067, 6.112], [8.263, 9.516, 9.008], [6.666, 4.734, 7.852], [5.213, 7.354, 9.309], [0.18, 5.656, 12.495], [4.788, 8.552, 5.565], [5.622, 2.64, 12.293], [4.746, 6.109, 10.277], [4.737, 2.256, 7.332], [7.776, 0.474, 11.315], [1.644, 3.34, 8.863], [6.424, 5.077, 6.258], [7.906, 10.091, 12.69], [6.454, 9.389, 12.733], [4.611, 7.178, 18.156], [0.973, 4.636, 13.459], [8.926, 6.031, 8.122], [8.643, 1.626, 9.06], [3.774, 10.405, 6.838], [4.07, 2.239, 12.063], [7.684, 5.693, 11.773], [4.245, 7.67, 8.069], [7.83, 5.786, 5.757], [5.395, 8.624, 10.326], [1.404, 4.589, 6.621], [0.472, 7.201, 12.939], [10.588, 8.505, 12.037], [8.938, 6.659, 6.612], [8.978, 0.225, 6.84], [3.931, 0.644, 12.442], [2.813, 1.052, 8.919], [0.675, 5.436, 10.952], [2.342, 2.267, 9.873], [1.464, 1.797, 11.137], [3.781, 6.506, 11.572], [0.58, 0.804, 15.927], [8.029, 9.513, 7.397], [2.517, 9.05, 19.945], [9.83, 1.422, 25.102], [4.582, 9.256, 24.001], [1.083, 7.817, 25.525], [6.331, 1.421, 25.102], [0.958, 3.022, 20.077], [9.83, 6.672, 25.101], [5.563, 1.943, 17.325], [2.832, 8.139, 23.708], [8.08, 9.259, 24.004], [2.831, 6.668, 25.098], [8.02, 6.799, 21.741], [1.078, 5.376, 25.467], [1.081, 4.005, 23.999], [6.202, 0.363, 21.39], [8.076, 5.378, 25.474], [2.995, 0.198, 21.307], [0.916, 6.989, 21.979], [8.082, 2.571, 25.528], [4.544, 1.636, 21.392], [6.331, 2.891, 23.713], [10.34, 1.317, 13.166], [8.082, 7.82, 25.528], [4.58, 7.817, 25.527], [8.079, 4.008, 24.002], [9.878, 7.001, 19.924], [8.13, 8.203, 20.316], [6.194, 5.604, 21.389], [4.046, 0.496, 19.38], [2.831, 2.889, 23.707], [4.579, 2.568, 25.526], [4.667, 9.19, 18.729], [8.076, 0.129, 25.477], [9.819, 0.169, 23.517], [4.58, 9.583, 21.908], [6.743, 5.965, 16.914], [1.083, 2.567, 25.526], [2.826, 0.164, 23.516], [3.014, 5.307, 21.336], [6.177, 4.221, 19.798], [4.643, 4.305, 21.965], [4.679, 2.529, 19.304], [4.519, 6.574, 20.954], [6.356, 9.298, 19.963], [9.942, 9.358, 20.011], [1.081, 9.255, 24.0], [9.83, 8.143, 23.713], [6.326, 0.168, 23.516], [1.078, 0.126, 25.469], [4.581, 4.006, 24.0], [2.827, 5.414, 23.515], [8.121, 9.53, 21.844], [3.084, 2.29, 17.615], [6.331, 6.669, 25.101], [6.325, 5.418, 23.515], [4.304, 3.108, 16.093], [9.658, 1.823, 19.947], [1.011, 4.335, 21.73], [4.581, 0.126, 25.472], [6.556, 1.708, 19.773], [6.332, 8.142, 23.713], [1.267, 1.458, 21.338], [9.818, 5.418, 23.516], [6.468, 0.607, 16.169], [9.897, 0.358, 21.387], [9.83, 2.893, 23.713], [2.831, 1.419, 25.099], [9.74, 5.62, 21.419], [4.58, 5.375, 25.471], [8.028, 4.202, 21.767], [4.668, 4.321, 17.808], [9.571, 5.663, 17.256], [1.966, 6.574, 19.811], [8.166, 3.286, 18.186], [2.906, 9.846, 17.238], [1.052, 7.975, 20.468], [5.935, 9.689, 17.386], [9.806, 3.254, 15.764], [8.036, 2.882, 20.25], [6.609, 4.943, 12.713], [3.045, 4.39, 15.147], [8.409, 1.016, 16.418], [5.866, 4.296, 15.185], [6.463, 3.43, 13.776], [6.896, 6.606, 19.54], [8.055, 0.313, 14.127], [2.943, 3.64, 20.034], [3.785, 0.05, 14.235], [2.0, 0.834, 17.189], [1.213, 0.912, 18.711], [5.51, 1.943, 14.727], [5.753, 5.801, 18.243], [8.039, 1.546, 21.697], [0.789, 3.509, 18.058], [9.527, 1.508, 14.992], [3.042, 2.907, 13.108], [8.081, 2.861, 13.996], [7.201, 7.214, 11.668], [3.118, 1.344, 15.354], [9.666, 3.999, 17.468], [1.098, 9.487, 21.883], [2.702, 9.284, 14.274], [9.685, 4.27, 19.891]]}, "run_times": ["melt and quench of 2 cells with the learned potential PET-MAD, 64 runs (175 atoms): 2,414 to 6,155 s each on 4 vCPUs (AMD EPYC, Intel Xeon).", "r²SCAN relaxation, 128 runs (175 atoms): 132 to 1,248 s each on 16 vCPUs (AMD EPYC, Intel Xeon).", "HSE06 single point, 4 runs (175 atoms): 655 to 1,782 s each on 16 vCPUs (AMD EPYC, Intel Xeon)."]}